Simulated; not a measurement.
{"formula": "NaBe2AsH2", "space_group": "P2_1/m", "property": "band gap under pressure", "method": {"name": "r²SCAN, from cells of slightly less and more volume with the shape and atoms relaxed, at 0 K", "program": "dft", "known_error": "In our tests of r²SCAN on nine mostly stiff crystals without moments, the gap's dE/d ln V was on average 1.0 eV from the measured one and its dE/dP 7 meV per GPa, though a soft crystal's error per GPa can be many times that."}, "notes": ["The remaining notes are on the crystal's structure and ground state.", "The gap in r²SCAN is typically 20 to 30% too narrow, by our tests."], "caution": "Some of these results are doubtful; see the notes after them.", "structure": {"cell": {"a": 6.359, "b": 4.358, "c": 6.514, "beta": 114.48}, "sites": [["Na", "2e", 0.1986, 0.25, 0.4129], ["Be", "4f", 0.3449, 0.5007, 0.0588], ["As", "2e", 0.6835, 0.25, 0.2555], ["H", "2e", 0.173, 0.25, 0.0225], ["H", "2e", 0.6959, 0.25, 0.8048]], "relaxed_in": "r²SCAN", "starting_structure": "a calculated one from the Alexandria database"}, "values": {"gap_slope_with_pressure_meV_per_GPa": null, "gap_slope_with_log_volume_eV": null, "least_direct_gap_slope_with_log_volume_eV": -3.32, "hydrostatic_bulk_modulus_GPa": 22.5}, "ground_state": {"method": "r²SCAN", "program": "dft", "energy_above_hull_meV_per_atom": 0, "band_gap_eV": 3.09, "magnetic_order": "none"}, "notes_on_the_results": {"notes": ["With 2% less and more volume (steps of 0.02 in ln V), and the shape and atoms relaxed, the pressure changes by +0.49 and −0.41 GPa, which is a bulk modulus of 22.5 GPa. Each 1% of volume changes a by 0.75%, b by 0.12% and c by 0.30%, and the angles too.", "The r²SCAN gap changes by −32 meV when squeezed and by 0 meV when stretched. Those make no single slope. The squeezed side alone gives a dE/d ln V of 1.58 eV and the stretched side −0.02, and neither counts as a result.", "The least direct gap changes by +71 meV when squeezed and by −62 meV when stretched, so its dE/d ln V is −3.32 eV and its dE/dP is 148.0 meV per GPa.", "Its elastic constants didn't settle whether the structure is mechanically stable, and these results are for it with its symmetry kept."]}, "run_times": {"this_property": ["r²SCAN relaxation in a fixed cell, 9 runs (12 atoms, 252 k-points): from 5 s (2 steps) to 17 s (5 steps) on 16 vCPUs (Intel Xeon), summing to 99 s.", "r²SCAN single point with band energies, 3 runs (12 atoms, 60 k-points): from 13 s (bands at 76 k-points) to 13 s (bands at 77 k-points) on 4 vCPUs (Intel Xeon), summing to 39 s.", "Together these used 29 vCPU-minutes."]}}